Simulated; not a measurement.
{"formula": "Y3Zn7Ga4", "space_group": "C2/m", "property": "relaxed structure and formation energy", "method": {"name": "r²SCAN", "program": "dft", "known_error": "On alloys and other crystals with few anions or none in our tests, it missed measured formation enthalpies by 0.05 eV per atom and volumes by 1.5% on average. Its competing phases and elements may have used any of our builds. Put on one zero, their energies agreed within 0.13 meV per atom in nine of ten, but about one magnetic run in fifty ended in another state."}, "notes": ["A learned potential took the relaxation's first steps, and DFT finished it. No distortion of lower symmetry was looked for, except any that an order of spins or orbitals brings, so the crystal may be unstable against one.", "The hull is built from a list of measured and predicted phases of these elements, in the same method. Most of those were relaxed by a learned potential and then loosely by DFT, which in a few left the potential's cell as it was.", "In our tests the cohesive energies of 22 transition metals missed by 0.4 eV per atom on average, and a compound carries its elements' errors in proportion.", "The states at the Fermi level are averaged over about 0.1 eV.", "A label such as Y1 counts that element's sites, in the structure's order.", "The formation energy is relative to hcp Y (ferromagnetic in r²SCAN, unlike the real metal; the moments lower that metal by about 40 meV per Y atom), hcp Zn and α-Ga.", "Our list of phases has no other structure of this formula, so none was compared."], "structure": {"cell": {"a": 15.62, "b": 4.21, "c": 9.422, "beta": 126.86}, "sites": [["Y", "2a", 0, 0, 0], ["Y", "4i", 0.3015, 0, 0.3013], ["Zn", "2c", 0, 0, 0.5], ["Zn", "4i", 0.1445, 0, 0.4225], ["Zn", "4i", 0.3434, 0, 0.9805], ["Zn", "4i", 0.4981, 0, 0.6914], ["Ga", "4i", 0.1402, 0, 0.86], ["Ga", "4i", 0.3451, 0, 0.7167]], "relaxed_in": "r²SCAN", "before_relaxation": {"source": "a calculated one from the Alexandria database", "space_group": "C2/m", "cell": {"a": 15.739, "b": 4.273, "c": 9.474, "beta": 126.78}, "sites": [["Y", "2a", 0, 0, 0], ["Y", "4i", 0.3001, 0, 0.2993], ["Zn", "2c", 0, 0, 0.5], ["Zn", "4i", 0.1445, 0, 0.4232], ["Zn", "4i", 0.3448, 0, 0.9818], ["Zn", "4i", 0.498, 0, 0.6868], ["Ga", "4i", 0.1416, 0, 0.8609], ["Ga", "4i", 0.3458, 0, 0.7173]]}}, "values": {"formation_energy_eV_per_atom": -0.494, "energy_above_hull_meV_per_atom": 18, "cohesive_energy_eV_per_atom": 2.92, "band_gap_eV": 0.0, "states_at_fermi_level_per_eV_per_atom": 0.25, "unenhanced_sommerfeld_coefficient_mJ_per_K2_per_mol_of_atoms": 0.6, "density_g_per_cm3": 6.72, "volume_Å3_per_atom": 17.7, "magnetic_order": "none", "dimensions_of_bonding": 3, "is_polar": false, "nearest_neighbours_Å": {"Zn–Ga": 2.5, "Y–Ga": 3.04}, "neighbours": {"Y1": "6 Ga (4 at 3.11 and 2 at 3.16 Å) and 6 Zn (4 at 3.15 and 2 at 3.19 Å)", "Y2": "5 Ga (4 at 3.04 and 1 at 3.33 Å) and 10 Zn at 3.05 to 3.46 Å", "Zn1": "2 Ga at 2.72 Å, 6 Zn (2 at 2.76 and 4 at 2.78 Å) and 4 Y at 3.25 Å [cuboctahedron]", "Zn2": "3 Ga (2 at 2.54 and 1 at 2.66 Å), 3 Zn (1 at 2.76 and 2 at 2.77 Å) and 4 Y (2 at 3.05, 1 at 3.19 and 1 at 3.27 Å)", "Zn3": "4 Ga (1 at 2.50, 2 at 2.51 and 1 at 2.65 Å), 1 Zn at 2.55 Å and 5 Y (2 at 3.06, 2 at 3.15 and 1 at 3.46 Å)", "Zn4": "3 Ga (1 at 2.54 and 2 at 2.77 Å), 5 Zn (1 at 2.55, 2 at 2.77 and 2 at 2.78 Å) and 2 Y at 3.07 and 3.09 Å", "Ga1": "6 Zn at 2.51 to 2.77 Å and 4 Y (2 at 3.04, 1 at 3.16 and 1 at 3.33 Å)", "Ga2": "5 Zn (1 at 2.50, 3 at 2.54 and 1 at 2.66 Å) and 4 Y (2 at 3.04 and 2 at 3.11 Å)"}, "shortest_distances_of_other_pairs_Å": {"Ga–Ga": 3.51, "Y–Y": 3.77}, "lowest_mixture_of_other_formulas": [{"formula": "Y3Zn4Ga4", "space_group": "Immm", "share_of_atoms": 0.508, "formation_energy_eV_per_atom": -0.614, "structure_is_by_analogy": true}, {"formula": "YZn2Ga2", "space_group": "I4/mmm", "share_of_atoms": 0.252, "formation_energy_eV_per_atom": -0.524, "structure_is_by_analogy": true}, {"formula": "Y2Zn17", "space_group": "R-3m", "share_of_atoms": 0.239, "formation_energy_eV_per_atom": -0.283, "structure_is_from": "the Materials Project"}], "energy_above_that_mixture_meV_per_atom": 18}, "notes_on_the_results": {"notes": ["The relaxed crystal is itself among the listed phases, one from Alexandria.", "No lower state came from starting with parallel spins."]}, "run_times": {"relaxation_and_ground_state": ["The learned potential PET-MAD, first guess at the structure, which DFT may not use (14 atoms): 11 s on 4 vCPUs (AMD EPYC).", "r²SCAN single point, 2 runs (14 atoms): 17 s (135 k-points, light settings) and 22 s (40 k-points, spin-polarised) on 4 vCPUs (AMD EPYC).", "r²SCAN single point, 3 runs (14 atoms): from 10 s (135 k-points, spin-polarised, light settings) to 20 s (400 k-points) on 16 vCPUs (AMD EPYC), summing to 42 s.", "r²SCAN relaxation (14 atoms, 160 k-points, 5 steps): 17 s on 16 vCPUs (AMD EPYC).", "r²SCAN single point with band energies (14 atoms, 225 k-points, bands at 258 k-points): 20 s on 16 vCPUs (AMD EPYC).", "Together these used 24 vCPU-minutes."]}}